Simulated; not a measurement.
{"formula": "Ca6Pd3Pt", "space_group": "P2_1/m", "property": "Bader charges", "method": {"name": "r²SCAN, with Bader's analysis of the density", "program": "our DFT code", "known_error": "In our tests on over 100 crystals, our DFT code's and VASP's mean charges of an element differed by 0.01 e in the median, and by about 0.3 e at most, in perchlorates, where our DFT code's match a calculation with all the electrons."}, "notes": ["Sites are numbered by element in the order of the structure's list, and are given only where an element's atoms differ by 0.05 e or more.", "A Bader charge is not an oxidation state: in a salt it's usually smaller, and in an alloy it also counts how the atoms share the space.", "Our own script averages the atoms' charges, and gives any maximum of the density on a bond between two like atoms of a non-metal or metalloid to those atoms.", "Electrons between the atoms, as in an electride, count as an atom's unless the density has a maximum there.", "The values leave out spin–orbit coupling."], "structure": {"cell": {"a": 10.666, "b": 4.227, "c": 12.604, "beta": 110.46}, "sites": [["Ca", "2e", 0.0221, 0.25, 0.3906], ["Ca", "2e", 0.0758, 0.25, 0.9105], ["Ca", "2e", 0.3988, 0.25, 0.5699], ["Ca", "2e", 0.6506, 0.25, 0.2011], ["Ca", "2e", 0.6523, 0.25, 0.8936], ["Ca", "2e", 0.751, 0.25, 0.6733], ["Pd", "2e", 0.144, 0.25, 0.1632], ["Pd", "2e", 0.4058, 0.25, 0.9686], ["Pd", "2e", 0.7996, 0.25, 0.4643], ["Pt", "2e", 0.4206, 0.25, 0.2951]], "relaxed_in": "r²SCAN", "starting_structure": "a calculated one from the Alexandria database"}, "values": {"mean_charges_e": {"Ca": 1.28, "Pd": -1.89, "Pt": -2.02}, "charges_of_unlike_sites_e": {"Ca1": 1.24, "Ca2": 1.28, "Ca3": 1.3, "Ca4": 1.3, "Ca5": 1.34, "Ca6": 1.25, "Pd1": -1.96, "Pd2": -1.66, "Pd3": -2.06}, "mean_basin_volumes_Å3": {"Ca": 16.6, "Pd": 42.5, "Pt": 39.0}}, "ground_state": {"method": "r²SCAN", "program": "our DFT code", "energy_above_hull_meV_per_atom": 77, "magnetic_order": "none"}, "run_times": {"this_property": ["Our DFT code, r²SCAN single point with Bader charges (20 atoms, 168 k-points): 50 s on 16 vCPUs (Intel Xeon)."]}}